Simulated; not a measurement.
{"material": "Fm-3m ThP(100) on Fm-3m PtSn₂(111)", "family": "joints between two conductors", "design": {"substrate": "PtSn2", "film": "ThP", "fit": 1}, "method": "One abrupt interface between two stoichiometric slabs in vacuum, at 0 K, with the film strained to the substrate. Indices are on the axes of each space group's standard setting. Each crystal was relaxed beforehand in r²SCAN+rVV10 in VASP. The learned potential PET-MAD ranked its faces and endings, and with D3 chose the arrangement, and but for magnetic metals and some other magnets set the film's thinning and inner displacements and each slab's far face, which DFT holds as they are. r²SCAN+rVV10 in our DFT code (PAW, 480 eV, dipole correction) relaxed up to 6 Å on each side of the interface, and the same atoms of each slab alone, for up to three pairs of endings. The values are those of the pair with the highest work of separation less the cost of its two cuts, which is the potential's less what the bare slabs gain in DFT.", "check_against_measurements": {"summary": "The works were compared with published values for 30 pairs. The 6 pairs of solid elements, whose values rest on estimated surface energies, were 0.27 J/m² off (root mean square), but the 24 of a metal on a carbide, nitride or boride, mostly measured as liquid drops and then raised by 28% (the median by which the solid metals' calculated surface energies exceed their liquids' measured surface tensions), were 1.3 J/m² too high on average, and their differences hardly beat predicting none (1.15 against 1.26 J/m²). The work functions of 41 faces, nearly all of elements, were 0.31 eV off, and 0.11 eV too low on average. Works between other compounds, and the distance, are unchecked. About a fifth of the library was added after this comparison: most of its magnets, ordered alloys and semimetals, every crystal of over 24 atoms, and those with Pr, Nd or a noble gas.", "properties": {"work of separation": {"bar": "missed, with an error in a change of 1.18 J/m², against a bar of 0.45 and 1.44 for predicting no change", "least_change_taken_as_resolved": "1.45 J/m²"}, "contact potential": {"bar": "missed, with an error in a change of 0.41 eV, against a bar of 0.30 and 0.82 for predicting no change", "least_change_taken_as_resolved": "0.45 eV"}}}, "warnings": ["Nothing tests how far the two crystals would react in time, or whether this interface could be grown. Other faces, endings or oxygen contents can give very different values."], "substrate": {"formula": "PtSn2", "space_group": "Fm-3m", "lattice_lengths_A": [6.455, 6.455, 6.455], "face": "(111)", "cells_in_the_ending": 1, "outer_planes_before_relaxing": "Sn, Pt at 0.9 Å, Sn at 1.9 Å", "on_the_relaxed_bare_face": "each element's outermost atom lies at a depth of 0.0 Å for Sn and 1.0 Å for Pt", "bare_work_function_eV": 4.34}, "film": {"formula": "ThP", "space_group": "Fm-3m", "lattice_lengths_A": [5.854, 5.854, 5.854], "face": "(100)", "cells_in_the_ending": 1, "outer_planes_before_relaxing": "ThP, ThP at 2.9 Å", "on_the_relaxed_bare_face": "each element's outermost atom lies at a depth of 0.0 Å for P and 0.3 Å for Th", "note": "The lattice lengths are the unstrained crystal's, and the bare levels the strained film's.", "bare_work_function_eV": 2.93}, "fit": "8 cells of ThP(100) on 7 of PtSn₂(111), with [01-1] along [1-21], in 126.3 Å² and 148 atoms; the film is strained by −3.5% and −4.5% in the plane and +0.9% along its normal", "values": {"work_of_separation_J_per_m2": 1.34, "shortest_distance_across_A": 2.69, "contact_potential_eV": -1.41}, "standard_errors": {}, "definitions": {"work_of_separation_J_per_m2": "The energy to part the interface into two relaxed slabs, with the film still strained.", "shortest_distance_across_A": "The shortest distance between an atom of the substrate and one of the film.", "contact_potential_eV": "The film's work function less the substrate's, on the bare faces that join."}, "search": ["the learned potential PET-MAD, with D3's dispersion, relaxed 32 placings, and has a work of separation of 1.48 J/m² for this one", "PtSn₂ ends, before relaxing and in one cell of its face, in Sn, Pt at 0.9 Å, Sn at 1.9 Å", "ThP ends, before relaxing and in one cell of its face, in ThP, ThP at 2.9 Å"], "other_endings": [], "bonding": "shortest distance across 2.69 Å (P–Sn, the film's atom first); contacts within 1.17 times their covalent radii and 0.7 Å of both atoms' shortest: P–Sn 2.4 per nm² at 2.69–2.77 Å, Th–Sn 7.9 per nm² at 3.15–3.42 Å, Th–Pt 4.8 per nm² at 3.25–3.81 Å", "structure": {"cell_A": [[0.0, 7.906, 0.0], [-15.975, -3.953, 0.0], [0.0, 0.0, 38.4]], "symbols": "Sn Pt Sn Sn Pt Sn Sn Pt Sn Sn Pt Sn Sn Pt Sn Sn Pt Sn Sn Pt Sn Sn Pt Sn Sn Pt Sn Sn Pt Sn Sn Pt Sn Sn Pt Sn Sn Pt Sn Sn Pt Sn Sn Pt Sn Sn Pt Sn Sn Pt Sn Sn Pt Sn Sn Pt Sn Sn Pt Sn Sn Pt Sn Sn Pt Sn Sn Pt Sn Sn Pt Sn Sn Pt Sn Sn Pt Sn Sn Pt Sn Sn Pt Sn Th P Th P Th P Th P Th P Th P Th P Th P Th P Th P Th P Th P Th P Th P Th P Th P Th P Th P Th P Th P Th P Th P Th P Th P Th P Th P Th P Th P Th P Th P Th P Th P", "substrate_atoms": 84, "positions_from_the_learned_potential_A": [[-13.69, 2.62, 6.88], [-13.69, -0.01, 7.98], [-11.41, 1.31, 8.76], [-13.69, -0.0, 10.69], [-11.41, 1.32, 11.6], [-13.69, 2.64, 12.53], [-11.41, 1.32, 14.4], [-13.69, 2.64, 15.3], [-13.69, 0.0, 16.26], [-13.7, 2.64, 18.09], [-13.71, 0.05, 19.08], [-11.45, 1.38, 20.03], [-9.13, 2.62, 6.88], [-9.13, -0.01, 7.98], [-6.84, 1.31, 8.76], [-9.13, -0.0, 10.69], [-6.85, 1.32, 11.6], [-9.13, 2.64, 12.53], [-6.85, 1.32, 14.4], [-9.13, 2.64, 15.31], [-9.12, -0.0, 16.25], [-9.15, 2.63, 18.11], [-9.13, -0.0, 19.04], [-6.9, 1.37, 19.95], [-11.41, -1.33, 6.88], [-11.41, 3.94, 7.98], [-9.13, 5.26, 8.76], [-11.41, 3.95, 10.69], [-9.13, 5.27, 11.6], [-11.41, -1.32, 12.53], [-9.13, 5.27, 14.4], [-11.41, -1.32, 15.33], [-11.41, 3.96, 16.24], [-11.4, -1.31, 18.13], [-11.43, 3.93, 19.02], [-9.08, 5.33, 19.95], [-4.57, 2.62, 6.88], [-4.56, -0.01, 7.98], [-2.28, 1.31, 8.76], [-4.56, -0.0, 10.69], [-2.28, 1.32, 11.6], [-4.56, 2.64, 12.53], [-2.28, 1.32, 14.4], [-4.56, 2.64, 15.33], [-4.56, 0.01, 16.24], [-4.57, 2.64, 18.13], [-4.55, -0.03, 19.02], [-2.29, 1.38, 19.88], [-6.85, -1.33, 6.88], [-6.85, 3.94, 7.98], [-4.56, 5.26, 8.76], [-6.85, 3.95, 10.69], [-4.56, 5.27, 11.6], [-6.85, -1.32, 12.53], [-4.56, 5.27, 14.4], [-6.85, -1.32, 15.31], [-6.85, 3.95, 16.25], [-6.82, -1.32, 18.11], [-6.85, 3.95, 19.04], [-4.53, 5.33, 20.03], [-0.0, 2.62, 6.88], [-15.97, 3.94, 7.98], [-13.69, -2.64, 8.76], [-0.0, 7.9, 10.69], [-13.69, -2.64, 11.6], [0.0, 2.64, 12.53], [-13.69, -2.64, 14.4], [-15.97, -1.32, 15.32], [-15.97, -3.95, 16.22], [-0.0, 2.65, 18.11], [-0.0, 7.87, 18.97], [-13.69, -2.57, 19.88], [-2.28, 6.58, 6.88], [-2.28, 3.94, 7.98], [-15.97, 1.31, 8.76], [-2.28, 3.95, 10.69], [0.0, 5.27, 11.6], [-2.28, 6.59, 12.53], [0.0, 5.27, 14.4], [-2.28, 6.59, 15.3], [-2.28, 3.96, 16.26], [-2.28, 6.59, 18.09], [-2.27, 4.0, 19.08], [-15.97, 1.38, 20.03], [-11.97, 1.72, 31.3], [-9.98, -0.26, 31.52], [-9.98, -0.26, 28.47], [-11.98, 1.72, 28.48], [-11.98, 1.71, 25.6], [-9.97, -0.26, 25.45], [-9.94, -0.28, 22.41], [-12.0, 1.7, 22.75], [-11.97, -2.24, 31.3], [-9.98, 3.69, 31.52], [-9.98, 3.7, 28.47], [-11.98, -2.23, 28.48], [-11.98, -2.22, 25.56], [-9.98, 3.7, 25.47], [-10.03, 3.68, 22.5], [-11.96, -2.22, 22.67], [-15.97, 1.72, 31.3], [-13.97, -0.26, 31.52], [-13.97, -0.26, 28.47], [-15.97, 1.72, 28.48], [-15.97, 1.71, 25.6], [-13.97, -0.25, 25.44], [-13.96, -0.27, 22.36], [-15.97, 1.71, 22.74], [-15.97, -2.24, 31.3], [-13.97, 3.69, 31.52], [-13.97, 3.7, 28.47], [-15.97, -2.23, 28.48], [-15.97, -2.22, 25.55], [-13.97, 3.7, 25.48], [-13.98, 3.7, 22.54], [-15.96, -2.21, 22.64], [-3.98, 5.67, 31.3], [-1.99, 3.69, 31.52], [-1.99, 3.7, 28.47], [-3.99, 5.67, 28.48], [-3.99, 5.66, 25.6], [-1.99, 3.7, 25.44], [-2.0, 3.68, 22.36], [-3.96, 5.66, 22.75], [-3.98, 1.72, 31.3], [-1.99, -0.26, 31.52], [-1.99, -0.26, 28.47], [-3.99, 1.72, 28.48], [-3.99, 1.73, 25.56], [-1.99, -0.25, 25.48], [-1.98, -0.25, 22.55], [-4.0, 1.74, 22.67], [-7.98, 5.67, 31.3], [-5.98, 3.69, 31.52], [-5.99, 3.7, 28.47], [-7.98, 5.67, 28.48], [-7.98, 5.67, 25.58], [-5.99, 3.7, 25.45], [-6.03, 3.67, 22.42], [-7.95, 5.67, 22.7], [-7.98, 1.72, 31.3], [-5.98, -0.26, 31.52], [-5.99, -0.26, 28.47], [-7.98, 1.72, 28.48], [-7.98, 1.72, 25.58], [-5.98, -0.26, 25.47], [-5.93, -0.27, 22.49], [-8.01, 1.72, 22.7]], "relaxed_positions_A": [[-13.69, 2.62, 6.88], [-13.69, -0.01, 7.98], [-11.41, 1.31, 8.76], [-13.69, -0.0, 10.69], [-11.41, 1.32, 11.6], [-13.69, 2.64, 12.53], [-11.41, 1.32, 14.4], [-13.69, 2.63, 15.29], [-13.69, 0.0, 16.32], [-13.69, 2.65, 18.09], [-13.7, 0.08, 19.14], [-11.45, 1.42, 20.06], [-9.13, 2.62, 6.88], [-9.13, -0.01, 7.98], [-6.84, 1.31, 8.76], [-9.13, -0.0, 10.69], [-6.85, 1.32, 11.6], [-9.13, 2.64, 12.53], [-6.85, 1.32, 14.4], [-9.12, 2.63, 15.31], [-9.13, 0.0, 16.29], [-9.13, 2.65, 18.13], [-9.13, 0.03, 19.07], [-6.88, 1.39, 19.99], [-11.41, -1.33, 6.88], [-11.41, 3.94, 7.98], [-9.13, 5.26, 8.76], [-11.41, 3.95, 10.69], [-9.13, 5.27, 11.6], [-11.41, -1.32, 12.53], [-9.13, 5.27, 14.4], [-11.41, -1.32, 15.34], [-11.4, 3.95, 16.26], [-11.41, -1.3, 18.16], [-11.42, 3.93, 19.0], [-9.08, 5.35, 20.0], [-4.57, 2.62, 6.88], [-4.56, -0.01, 7.98], [-2.28, 1.31, 8.76], [-4.56, -0.0, 10.69], [-2.28, 1.32, 11.6], [-4.56, 2.64, 12.53], [-2.28, 1.32, 14.4], [-4.56, 2.63, 15.34], [-4.57, -0.0, 16.26], [-4.56, 2.65, 18.16], [-4.55, -0.02, 19.0], [-2.28, 1.37, 19.89], [-6.85, -1.33, 6.88], [-6.85, 3.94, 7.98], [-4.56, 5.26, 8.76], [-6.85, 3.95, 10.69], [-4.56, 5.27, 11.6], [-6.85, -1.32, 12.53], [-4.56, 5.27, 14.4], [-6.85, -1.32, 15.31], [-6.84, 3.95, 16.29], [-6.84, -1.3, 18.14], [-6.84, 3.98, 19.07], [-4.51, 5.38, 20.06], [-0.0, 2.62, 6.88], [-15.97, 3.94, 7.98], [-13.69, -2.64, 8.76], [-0.0, 7.9, 10.69], [-13.69, -2.64, 11.6], [0.0, 2.64, 12.53], [-13.69, -2.64, 14.4], [-15.97, -1.32, 15.34], [-15.97, -3.96, 16.25], [0.0, 2.64, 18.15], [0.01, 7.87, 18.99], [-13.67, -2.58, 19.89], [-2.28, 6.58, 6.88], [-2.28, 3.94, 7.98], [-15.97, 1.31, 8.76], [-2.28, 3.95, 10.69], [0.0, 5.27, 11.6], [-2.28, 6.59, 12.53], [0.0, 5.27, 14.4], [-2.28, 6.58, 15.29], [-2.27, 3.95, 16.32], [-2.28, 6.6, 18.09], [-2.26, 4.03, 19.15], [-15.96, 1.42, 20.05], [-11.97, 1.68, 31.34], [-9.97, -0.29, 31.57], [-9.97, -0.29, 28.52], [-11.97, 1.69, 28.53], [-11.97, 1.67, 25.64], [-9.97, -0.3, 25.47], [-9.93, -0.33, 22.45], [-12.0, 1.65, 22.77], [-11.97, -2.27, 31.34], [-9.97, 3.66, 31.57], [-9.97, 3.66, 28.52], [-11.97, -2.27, 28.53], [-11.98, -2.27, 25.62], [-9.98, 3.65, 25.49], [-10.01, 3.65, 22.52], [-11.95, -2.26, 22.72], [-15.96, 1.68, 31.34], [-13.96, -0.29, 31.57], [-13.97, -0.29, 28.52], [-15.96, 1.69, 28.53], [-15.97, 1.66, 25.64], [-13.97, -0.3, 25.45], [-13.95, -0.34, 22.36], [-15.97, 1.64, 22.74], [-15.96, -2.27, 31.34], [-13.96, 3.66, 31.57], [-13.97, 3.66, 28.52], [-15.96, -2.27, 28.53], [-15.97, -2.27, 25.61], [-13.97, 3.65, 25.48], [-13.99, 3.67, 22.55], [-15.97, -2.25, 22.71], [-3.98, 5.64, 31.34], [-1.98, 3.66, 31.57], [-1.99, 3.66, 28.52], [-3.98, 5.64, 28.53], [-3.99, 5.62, 25.64], [-1.99, 3.66, 25.45], [-2.01, 3.62, 22.36], [-3.95, 5.61, 22.77], [-3.98, 1.68, 31.34], [-1.98, -0.29, 31.57], [-1.99, -0.29, 28.52], [-3.98, 1.69, 28.53], [-3.98, 1.68, 25.62], [-1.99, -0.3, 25.49], [-1.97, -0.28, 22.56], [-4.01, 1.7, 22.73], [-7.97, 5.64, 31.34], [-5.98, 3.66, 31.57], [-5.98, 3.66, 28.52], [-7.98, 5.64, 28.53], [-7.98, 5.63, 25.63], [-5.99, 3.65, 25.47], [-6.03, 3.63, 22.44], [-7.93, 5.64, 22.76], [-7.97, 1.68, 31.34], [-5.98, -0.29, 31.57], [-5.98, -0.29, 28.52], [-7.98, 1.69, 28.53], [-7.98, 1.68, 25.63], [-5.97, -0.3, 25.49], [-5.94, -0.3, 22.53], [-8.02, 1.68, 22.77]], "largest_force_eV_per_A": 0.071}, "run_times": ["structure search with the learned potential PET-MAD and D3 (148 atoms): 162 s on 16 vCPUs (Intel Xeon).", "r²SCAN+rVV10 relaxation of a slab in our DFT code, 3 runs (64 to 148 atoms): 103 to 433 s each on 16 vCPUs (Intel Xeon).", "r²SCAN+rVV10 single point of a slab in our DFT code, 3 runs (64 to 148 atoms): 73 to 285 s each on 16 vCPUs (Intel Xeon)."]}